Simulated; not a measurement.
{"formula": "MnCo6As4", "space_group": "P-6m2", "property": "magnetocrystalline anisotropy and orbital moments", "method": {"name": "r²SCAN with spin–orbit coupling, in the projected form, by second variation, summed by tetrahedra", "program": "dft", "known_error": "On 20 ferromagnetic metals in our tests, given their measured structures and orders, it had the measured easy direction for 16 and the anisotropy constant within a factor of two for 10, but another order can reverse its sign. r²SCAN has no unique form for spins that can tilt. On 60 random magnets with small cells, in the DFT code but with smearing, older PAW data and coarser k-meshes, the spin–orbit part in its multicollinear form, which we trust less, differed from the projected form's by a median of 21%, and had the other sign for 6. In the projected form, second variation came within 10% of self-consistent runs for 56 of the 58 of those that had both."}, "notes": ["Spin–orbit coupling is added to the collinear state by second variation. In r²SCAN the spin moments within atomic spheres are Mn 4.18, Co1 0.73, Co2 0.58 μB. The magnetic atoms are taken to be those of Mn, Co1 and Co2.", "The anisotropy is for 0 K, and includes the dipolar energy. We haven't tested the orbital moments against measurements.", "An element's sites are numbered as they come in the structure.", "The remaining notes are on the crystal's structure and ground state.", "r²SCAN puts the magnetic metals Cr, Fe and Co too low in energy beside many of their compounds, so one that has been made can seem unstable, most of all where that element is among its competing phases.", "A non-collinear magnetic order, of which none was calculated, may be lower.", "r²SCAN can give a metal moments that are too large, or that the real one lacks, and can choose the wrong order."], "caution": "Some of these results are doubtful; see the notes after them.", "structure": {"cell": {"a": 6.803, "c": 3.469}, "sites": [["Mn", "1a", 0, 0, 0], ["Co", "3j", 0.5349, 0.4651, 0], ["Co", "3k", 0.1989, 0.8011, 0.5], ["As", "1c", "1/3", "2/3", 0], ["As", "3k", 0.8168, 0.1832, 0.5]], "relaxed_in": "r²SCAN", "starting_structure": "a calculated one from the Alexandria database"}, "values": {"anisotropy_constant_MJ_per_m3": 0.016, "anisotropy_energy_meV_per_magnetic_atom": 0.002, "easy_axis": "c", "direction_is_clear_of_the_k_point_error": false, "spin_magnetisation_T": 0.64, "orbital_moments_μB": {"spins along c": {"Mn": 0.012, "Co1": 0.031, "Co2": 0.006}, "spins along a": {"Mn": 0.016, "Co1": 0.016, "Co2": 0.014}}}, "ground_state": {"method": "r²SCAN", "program": "dft", "energy_above_hull_meV_per_atom": 78, "magnetic_order": "ferromagnetic", "kind_of_order_is_decided_in_this_method": false}, "notes_on_the_results": {"notes": ["The easy axis comes out as c. Spins at right angles to it, along a, cost 0.0020 meV per magnetic atom more, so K = 0.016 MJ/m³, to within about 0.074 from the k-points and how they are summed. K is too near its error, so which direction is easier isn't settled.", "In meV per magnetic atom, the energy along a less that along c is made of −0.0212 from spin–orbit coupling in second variation with smearing, +0.0184 from removing the smearing and +0.0049 from the dipolar fields between the atoms (without a sample's shape). Half the change in each element's spin–orbit energy is Mn −0.0049, Co −0.0041, As −0.0134. That splits what two elements cause together equally between them, and would add up to the first part if second order were exact. The shares leave out what removing the smearing adds, so they are at best a rough guide to which element causes the anisotropy.", "Orbital moments are means over a site's atoms, projected on orthogonalised (Löwdin) atomic orbitals, in second variation, and positive where parallel to the atom's spin.", "The anisotropy field 2|K|/M would be 0.064 T and the hardness 0.22, but no field, magnetic hardness or energy product is given as a value, since K's sign isn't settled.", "The dipolar part is summed over the spin density of the run without spin–orbit coupling. It leaves out each atom's field on itself, taking an atom to be all the points that lie nearest to it. With touching spheres as the atoms, it would be +0.0046 meV per magnetic atom, in place of +0.0049.", "In its projected form, r²SCAN sees the spin density only along the direction that is being tested, so a tilt of the spins away from that direction has no exchange field.", "The finest k-mesh has 10,692 points. The directions' energies are summed on it by tetrahedra, which have no smearing but converge more slowly with the k-mesh. The density, the spin and orbital moments and the elements' shares have a Gaussian smearing of 0.1 eV. The PAW data and the cutoff, of 561 eV, are the defaults of the DFT code.", "The remaining notes are on the crystal's structure and ground state.", "The magnetic order is undecided, since the lowest states are too close to rank with confidence."]}, "run_times": {"this_property": ["r²SCAN single point (11 atoms, 396 k-points, spin-polarised): 49 s on 4 vCPUs (Intel Xeon).", "NumPy and SciPy, dipolar sum over the spin density: 6 s on 4 vCPUs (Intel Xeon).", "r²SCAN single point with force-theorem magnetic anisotropy, continued from the converged state, 2 runs (11 atoms, 396 k-points, spin-polarised): 6.2 min (3,168-point k-mesh for the non-self-consistent bands) and 14 min (10,692-point k-mesh for the non-self-consistent bands) on 4 vCPUs (Intel Xeon).", "Together these used 85 vCPU-minutes."]}}